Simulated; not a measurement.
{"formula": "RbCuMnSe2S", "space_group": "P2_1/m", "property": "magnetic ground state among collinear orders", "method": {"name": "r²SCAN", "program": "dft", "known_error": "On metals of V to Ni other than oxides and halides in our tests, it told rightly whether a magnet has a net moment or is an antiferromagnet in 82 of 96, made strong magnets' net moments 14% too large on average, and gave moments to 13 of 22 that have no magnetic order. Its competing phases and elements may have used any of our builds. Put on one zero, their energies agreed within 0.13 meV per atom in nine of ten, but about one magnetic run in fifty ended in another state."}, "notes": ["The moments are spins alone, and a site's is that within a sphere whose radius is about 0.4 of its atom's shortest bond.", "A label such as Se1 counts that element's sites, in the structure's order.", "The polarisation is averaged over about 0.1 eV.", "Moments that are too large can reverse the polarisation's sign, as they do in iron.", "In our tests r²SCAN made most magnetic metals' net moments too large, a few by over half. A weak moment can be several times too large, and even a large one may not be real.", "Without a U, r²SCAN can turn an insulating sulfide or selenide with moments into a metal, as r²SCAN did GaV₄S₈ in our tests, though most such metals had no gap in HSE06 either."], "caution": "Some of these results are doubtful; see the notes after them.", "structure": {"cell": {"a": 8.79, "b": 3.775, "c": 9.269, "beta": 113.59}, "sites": [["Rb", "2e", 0.268, 0.25, 0.2216], ["Cu", "2e", 0.4243, 0.25, 0.9056], ["Mn", "2e", 0.8175, 0.25, 0.3472], ["Se", "2e", 0.3663, 0.25, 0.6276], ["Se", "2e", 0.9827, 0.25, 0.6425], ["S", "2e", 0.7136, 0.25, 0.0677]], "relaxed_in": "r²SCAN", "starting_structure": "a calculated one from the Open Quantum Materials Database"}, "values": {"magnetic_order": "ferromagnetic", "kind_of_order_is_decided_in_this_method": true, "net_moment_μB_per_formula_unit": 3.02, "magnetisation_T": 0.25, "site_moments_μB": {"Cu": -0.1, "Mn": 3.4, "Se1": -0.11, "Se2": -0.2, "S": -0.08}, "spin_polarisation_at_fermi_level_percent": 78, "list_of_orders": [{"order": "parallel spins", "energy_meV_per_magnetic_atom": 0}, {"order": "spins opposed in none of the Mn–Mn pairs at 3.78 Å, none at 3.82 Å, none at 6.88 Å and half at 7.44 Å", "energy_meV_per_magnetic_atom": 6.1}, {"order": "spins opposed in none of the Mn–Mn pairs at 3.78 Å, none at 3.82 Å, all at 6.88 Å and none at 7.44 Å", "energy_meV_per_magnetic_atom": 6.7}, {"order": "spins opposed in none of the Mn–Mn pairs at 3.78 Å, none at 3.82 Å, none at 6.88 Å and all at 7.44 Å", "energy_meV_per_magnetic_atom": 13.1}, {"order": "spins opposed in all of the Mn–Mn pairs at 3.78 Å, half at 3.82 Å, half at 6.88 Å and half at 7.44 Å", "energy_meV_per_magnetic_atom": 53}]}, "ground_state": {"method": "r²SCAN", "program": "dft", "energy_above_hull_meV_per_atom": 36}, "notes_on_the_results": {"notes": ["By their coarse meshes of k-points, the list's energies can be several meV off.", "This is the lowest state found from ten collinear starts. The list's distances and energies, per Mn, are from rougher runs with fewer k-points, on the structure relaxed from parallel spins. With the two compared states relaxed and with the full k-points, the best other state (spins opposed in none of the pairs at 3.78 Å, none at 3.82 Å, all at 6.88 Å and none at 7.44 Å) lies 4.8 meV per Mn higher. The list leaves out further states, from +21 up.", "It isn't a half-metal: the minority spin has a gap of 0.81 eV, but the Fermi level lies 0.06 eV below it."]}}